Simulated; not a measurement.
{"formula": "CrSn2Se4", "space_group": "Pbam", "property": "relaxed structure and formation energy", "method": {"name": "r²SCAN", "program": "dft", "known_error": "On layered and molecular crystals in our tests, it missed measured formation enthalpies by 0.09 eV per atom on average, and without dispersion forces made volumes 4% too large. Its competing phases and elements may have used any of our builds. Put on one zero, their energies agreed within 0.13 meV per atom in nine of ten, but about one magnetic run in fifty ended in another state."}, "notes": ["A learned potential took the relaxation's first steps, and DFT finished it. No distortion of lower symmetry was looked for, except any that an order of spins or orbitals brings, so the crystal may be unstable against one.", "The values with spin–orbit coupling rest on a further run, with no atom moved and the spins started along c. All the others leave it out.", "The hull is built from a list of measured and predicted phases of these elements, in the same method. Most of those were relaxed by a learned potential and then loosely by DFT, which in a few left the potential's cell as it was.", "In our tests the cohesive energies of 22 transition metals missed by 0.4 eV per atom on average, and a compound carries its elements' errors in proportion.", "The states at the Fermi level are averaged over about 0.1 eV.", "A label such as Se1 counts that element's sites, in the structure's order.", "The formation energy is relative to antiferromagnetic bcc Cr, grey Sn and trigonal Se.", "Our list of phases has no other structure of this formula, so none was compared.", "Without a U, r²SCAN can turn an insulating sulfide or selenide with moments into a metal, as r²SCAN did GaV₄S₈ in our tests, though most such metals had no gap in HSE06 either.", "r²SCAN can give a metal moments that are too large, or that the real one lacks, and can choose the wrong order."], "values": {"formation_energy_eV_per_atom": -0.507, "energy_above_hull_meV_per_atom": 77, "cohesive_energy_eV_per_atom": 3.38, "band_gap_eV": 0.0, "states_at_fermi_level_per_eV_per_atom": 0.39, "unenhanced_sommerfeld_coefficient_mJ_per_K2_per_mol_of_atoms": 0.91, "density_g_per_cm3": 5.61, "volume_Å3_per_atom": 25.61, "magnetic_order": "ferromagnetic", "kind_of_order_is_decided_in_this_method": true, "net_moment_μB_per_formula_unit": 2.56, "formation_energy_with_spin_orbit_eV_per_atom": -0.503, "band_gap_with_spin_orbit_eV": 0.0, "states_at_fermi_level_with_spin_orbit_per_eV_per_atom": 0.38, "dimensions_of_bonding": 1, "is_polar": false, "nearest_neighbours_Å": {"Cr–Se": 2.54, "Sn–Se": 2.71}, "neighbours": {"Cr": "6 Se (2 at 2.54 and 4 at 2.59 Å) [CrSe₆ octahedron, angles 83 to 97°]", "Sn": "6 Se (3 at 2.71 to 2.73 and 3 at 3.31 to 3.36 Å) [SnSe₃ trigonal pyramid; 1 more Se at 3.85 Å]", "Se1": "1 Cr at 2.54 Å and 4 Sn (2 at 2.71 and 2 at 3.36 Å)", "Se2": "2 Cr at 2.59 Å and 2 Sn at 2.73 and 3.31 Å"}, "shortest_distances_of_other_pairs_Å": {"Cr–Sn": 3.78, "Cr–Cr": 3.88, "Sn–Sn": 3.88}, "lowest_mixture_of_other_formulas": [{"formula": "SnSe", "space_group": "Pnma", "share_of_atoms": 0.429, "formation_energy_eV_per_atom": -0.455, "structure_is_from": "the Materials Project"}, {"formula": "Cr2Se3", "space_group": "R-3", "share_of_atoms": 0.357, "formation_energy_eV_per_atom": -0.834, "structure_is_from": "the Materials Project"}, {"formula": "SnSe2", "space_group": "P-3m1", "share_of_atoms": 0.214, "formation_energy_eV_per_atom": -0.426, "structure_is_from": "the Materials Project"}], "energy_above_that_mixture_meV_per_atom": 77}, "structure": {"cell": {"a": 7.295, "b": 12.659, "c": 3.882}, "sites": [["Cr", "2a", 0, 0, 0], ["Sn", "4h", 0.1382, 0.3512, 0.5], ["Se", "4g", 0.1133, 0.8102, 0], ["Se", "4h", 0.2182, 0.0504, 0.5]], "relaxed_in": "r²SCAN", "before_relaxation": {"source": "a calculated one from the Alexandria database", "space_group": "Pbam", "cell": {"a": 7.212, "b": 12.352, "c": 3.928}, "sites": [["Cr", "2a", 0, 0, 0], ["Sn", "4h", 0.1175, 0.3388, 0.5], ["Se", "4g", 0.1132, 0.8073, 0], ["Se", "4h", 0.2194, 0.0472, 0.5]]}}, "notes_on_the_results": {"notes": ["Through its 6 Se, Cr shares edges with 2 Cr and 4 Sn, and corners with 8 Sn. Through its 6 Se, Sn shares edges with 2 Cr and 5 Sn, and corners with 4 Cr and 4 Sn (Sn–Se–Sn 154°).", "The strongest bonds, judged by their lengths, form chains, and the shortest contact between those is Sn–Se at 3.31 Å."]}, "run_times": {"relaxation_and_ground_state": ["The learned potential PET-OMat, first guess at the structure, which DFT may not use (14 atoms): 7 s on 4 vCPUs (AMD EPYC).", "r²SCAN single point, 2 runs (14 atoms): 19 s (120 k-points, light settings) and 20 s (24 k-points, spin-polarised) on 4 vCPUs (AMD EPYC).", "r²SCAN single point, 9 runs (spin-polarised, light settings): from 12 s (14 atoms, 120 k-points) to 25 s (28 atoms, 64 k-points) on 16 vCPUs (AMD EPYC), summing to 2.8 min.", "r²SCAN relaxation, 6 runs (spin-polarised): from 24 s (14 atoms, 270 k-points, 2 steps) to 93 s (28 atoms, 56 k-points, 8 steps) on 16 vCPUs (AMD EPYC), summing to 5.7 min.", "r²SCAN single point with band energies (14 atoms, 288 k-points, bands at 147 k-points, spin-polarised): 54 s on 16 vCPUs (AMD EPYC).", "r²SCAN single point with density of states (14 atoms, 64 k-points, 512-point k-mesh for the density of states, spin-polarised): 28 s on 16 vCPUs (AMD EPYC).", "r²SCAN+SOC single point with density of states (14 atoms, 64 k-points, 512-point k-mesh for the density of states): 85 s on 16 vCPUs (AMD EPYC).", "Together these used 3.1 vCPU-hours."]}}